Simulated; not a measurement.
{"formula": "Lu3Au3Sb4", "space_group": "I-43d", "property": "orbital make-up of the electronic states", "method": {"name": "r²SCAN, with Löwdin's projections of the states", "program": "our DFT code", "known_error": "In our tests on 61 crystals, our DFT code and VASP agreed within 0.05 eV on a centre and 1 point on a share nine times in ten, but another choice of orbitals often changes a share by 10 to 60% of itself, and typically moves a centre by 0.1 eV, or by 0.3 for an early metal's d and 0.7 for a metal's p."}, "notes": ["Our DFT code projects the states on free atoms' orbitals, made orthogonal by Löwdin's method, and our own script averages over energy, so counts and shares are approximate.", "A shell's centre is the mean energy of the middle 80% of its filled states, over all its element's atoms, and its marks are the means around their 10% and 90% points. Its count includes its share of the bonds, so a formally empty shell has one too.", "Energies are from the valence-band top, and states are counted down to −12 eV, or −17 for Lu 5d, Sb 5s and Sb 5p. A shell may have gaps between its marks, so its centre is a mean and needn't be a level. Weight in a distant band can pull a mark far out, and the centre too.", "The shares of the highest filled and the lowest empty state are means over any states that are degenerate with them. Those within 0.3 eV can differ, since a flatter band nearby can outweigh that state.", "The rest of the states lies in shells that aren't named, such as most elements' outer s, or in no orbital, as between the atoms. Most metals' empty p shells aren't projected on, so their neighbours' counts and shares take in part of that weight.", "The d shell of Lu is wide enough to take in part of the neighbours' states, so its weight in the filled states can be too high.", "r²SCAN puts Lu's filled 4f levels too high, so their centre is too shallow.", "These states are calculated without spin–orbit coupling, which would split Au 5d, Lu 4f and Sb 5p."], "caution": "The crystal's structure or ground state is in some doubt; see the notes after the results.", "structure": {"cell": {"a": 9.793}, "sites": [["Lu", "12a", 0.375, 0, 0.25], ["Au", "12b", 0.875, 0, 0.25], ["Sb", "16c", 0.0888, 0.0888, 0.0888]], "relaxed_in": "r²SCAN", "starting_structure": "a calculated one from the Materials Project"}, "values": {"filled_shells": {"Lu 5d": {"electrons_per_atom": 2.1, "centre_eV": -2.95, "lower_mark_eV": null, "upper_mark_eV": -0.5}, "Lu 4f": {"electrons_per_atom": 14.0, "centre_eV": -5.51, "lower_mark_eV": -5.6, "upper_mark_eV": -5.4}, "Au 5d": {"electrons_per_atom": 9.5, "centre_eV": -5.41, "lower_mark_eV": -6.2, "upper_mark_eV": -3.9}, "Sb 5s": {"electrons_per_atom": 1.6, "centre_eV": -9.31, "lower_mark_eV": -11.0, "upper_mark_eV": -3.6}, "Sb 5p": {"electrons_per_atom": 3.7, "centre_eV": -2.89, "lower_mark_eV": -6.3, "upper_mark_eV": -0.5}}, "shares_within_0.3_eV_of_the_valence_band_top_percent": {"Sb 5p": 55, "Lu 5d": 30, "Au 5d": 6, "Sb 5s": 1, "the rest": 8}, "shares_within_0.3_eV_of_the_conduction_band_bottom_percent": {"Lu 5d": 41, "Sb 5p": 22, "Au 5d": 7, "Sb 5s": 6, "the rest": 24}, "shares_of_the_highest_filled_state_percent": {"Sb 5p": 51, "Lu 5d": 38, "Au 5d": 4, "Sb 5s": 1, "the rest": 7}, "shares_of_the_lowest_empty_state_percent": {"Lu 5d": 50, "Sb 5p": 25, "Au 5d": 10, "the rest": 15}}, "ground_state": {"method": "r²SCAN", "program": "our DFT code", "energy_above_hull_meV_per_atom": 0, "magnetic_order": "none"}, "notes_on_the_results": {"notes": ["Part of Lu 5d lies far down, among the s bands, which pull its lower mark down to −8.5 eV, so that isn't given as a value.", "The remaining notes are on the crystal's structure and ground state.", "Without spin–orbit coupling, a narrow gap in r²SCAN of a compound of Sb, Te, Hg or Tl can be too wide as well as too narrow."]}, "run_times": {"this_property": ["Our DFT code, r²SCAN single point with density of states (20 atoms, 5×5×5 k-mesh, 8×8×8 k-mesh for the density of states): 74 s on 16 vCPUs (AMD EPYC)."]}}